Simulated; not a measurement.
{"formula": "C12H16FeN2O8", "space_group": "P-1", "property": "band gap", "method": {"name": "HSE06, without phonons or spin–orbit coupling", "program": "dft", "known_error": "In our tests on 44 magnetic insulators of 3d metals, HSE06 missed the measured gap, mostly an edge of absorption, by 0.7 eV on average, and was usually too wide."}, "notes": ["The least direct gap is taken within one spin.", "Coordinates of k are in the reciprocal axes of the conventional cell.", "The remaining notes are on the crystal's structure and ground state.", "r²SCAN+rVV10 can choose the wrong magnetic order, or give one to a crystal that really has none."], "caution": "The crystal's structure or ground state is in some doubt; see the notes after the results.", "structure": {"cell": {"a": 6.258, "b": 6.655, "c": 9.231, "alpha": 95.66, "beta": 104.73, "gamma": 113.82}, "sites": [["N", "2i", 0.2435, 0.1457, 0.2296], ["H", "2i", 0.0502, 0.9074, 0.691], ["H", "2i", 0.0733, 0.6589, 0.8794], ["H", "2i", 0.1224, 0.3264, 0.8545], ["H", "2i", 0.1626, 0.6632, 0.5557], ["H", "2i", 0.2002, 0.2023, 0.5857], ["H", "2i", 0.2634, 0.7627, 0.0487], ["H", "2i", 0.3506, 0.2723, 0.8718], ["H", "2i", 0.4382, 0.7825, 0.8267], ["Fe", "1a", 0, 0, 0], ["C", "2i", 0.1469, 0.1447, 0.3442], ["C", "2i", 0.2864, 0.2043, 0.4977], ["C", "2i", 0.3053, 0.6747, 0.2977], ["C", "2i", 0.3589, 0.7189, 0.581], ["C", "2i", 0.4609, 0.7295, 0.4627], ["C", "2i", 0.4888, 0.2175, 0.2679], ["O", "2i", 0.0737, 0.5882, 0.2671], ["O", "2i", 0.1759, 0.8016, 0.9571], ["O", "2i", 0.2243, 0.2668, 0.9182], ["O", "2i", 0.4164, 0.7222, 0.2002]], "relaxed_in": "r²SCAN+rVV10", "starting_structure": "a measured one from the Crystallography Open Database"}, "values": {"band_gap_eV": 2.18, "gap_type": "indirect, but nearly direct", "valence_top_at": "zone-boundary point k = (0, 0.5, −0.5)", "conduction_bottom_at": "zone-boundary point k = (0.5, 0, −0.5)", "least_direct_gap_eV": 2.19, "least_direct_gap_at": "zone-boundary point k = (0.5, 0, −0.5)"}, "ground_state": {"method": "r²SCAN+rVV10", "program": "dft", "energy_above_hull_meV_per_atom": 149, "band_gap_eV": 0.92, "magnetic_order": "ferromagnetic", "kind_of_order_is_decided_in_this_method": false}, "notes_on_the_results": {"notes": ["Both edges belong to the minority spin.", "The remaining notes are on the crystal's structure and ground state.", "Its volume ends 6% smaller than in the measured structure from which it began. The calculation leaves out thermal and zero-point expansion.", "The magnetic order is undecided, since the lowest states are too close to rank with confidence."]}, "run_times": {"this_property": ["HSE06 single point with band energies (39 atoms, 24 k-points, bands at 6 k-points, spin-polarised): 50 s on 16 vCPUs (AMD EPYC)."]}}